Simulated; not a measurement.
{"formula": "CuI", "space_group": "F-43m", "property": "relaxed structure and ground state", "method": {"name": "r²SCAN+D4", "program": "dft", "in_general": "The crystal is relaxed with density functional theory in a plane-wave PAW code, using r²SCAN+D4, with spin. That is r²SCAN, a meta-GGA functional, with the D4 correction for dispersion forces. DFT starts from a learned potential's guess (PET-MAD or PET-OMat) where that lies near the starting structure, and from the starting structure too where the guess goes far. A few collinear magnetic orders are tried wherever a moment survives, and the relaxation keeps the starting symmetry unless such an order lowers it. All this is at 0 K, for perfectly ordered crystals, without zero-point energy, spin–orbit coupling or a Hubbard U. D4 adds an attraction between pairs of atoms, whose strength goes by their elements, their numbers of neighbours and their estimated charges, and a term for triples. For many elements the pairs' strength can change abruptly with the number of neighbours, which put steps of up to 40 meV per atom in the energies of their measured crystals as we scaled the cells. Such steps turned up with Be, Na, Mg, K, Ca, Cr, Mn, Fe, Co, Ni, Rb, Sr, Tc, Ru, Pd, In, Sn, Cs, Ba, Eu, Re, Os, Tl and Pb, though seldom with some of them. Smaller ones, of up to about 7 meV per atom, also turned up with some of the other elements, most often Mo and W.", "caveats": ["r²SCAN binds monovalent Cu in halides too weakly against divalent Cu and the metal, by 0.3 to 0.5 eV for each Cu atom in our tests against measurement. So it makes the real CuCl, CuBr and CuI unstable, and halides with less Cu too stable.", "Spin–orbit coupling, which is left out, may narrow this gap. In our tests on 207 iodides, pooled over methods from PBE and r²SCAN to hybrids and G₀W₀, it took 0.2 eV off the gap in the median, and up to 0.5."]}, "notes": ["r²SCAN binds monovalent Cu in halides too weakly against divalent Cu and the metal, by 0.3 to 0.5 eV for each Cu atom in our tests against measurement. So it makes the real CuCl, CuBr and CuI unstable, and halides with less Cu too stable."], "values": {"volume_Å3_per_atom": 26.9, "density_g_per_cm3": 5.88, "formation_energy_eV_per_atom": -0.167, "band_gap_eV": 1.71, "least_direct_gap_eV": 1.71, "magnetic_order": "none"}, "structure": {"cell": {"a": 5.993}, "sites": [["Cu", "4a", 0, 0, 0], ["I", "4c", 0.25, 0.25, 0.25]], "relaxed_in": "r²SCAN+D4", "starting_structure": "a measured one from the Crystallography Open Database", "before_relaxation": {"space_group": "F-43m", "cell": {"a": 6.054}, "sites": [["Cu", "4a", 0, 0, 0], ["I", "4c", 0.25, 0.25, 0.25]]}}, "measured": ["Measured at an unlisted temperature: a = 6.054 Å (Hull and Keen, Physical Review B, 1994; COD 9013920). The relaxed volume is 3.0% smaller."], "notes_on_the_results": {"notes": ["Relaxed CuI: space group F-43m, 2 atoms in the primitive cell, 26.90 Å³ per atom, 5.88 g/cm³", "Neighbours: Cu has 4 I at 2.59 Å [CuI₄ tetrahedron]. I has 4 Cu at 2.59 Å.", "Formation energy: −0.167 eV per atom, from fcc Cu (space group Fm-3m) and solid I₂ (space group Cmce).", "Magnetism: no moments survive from a start with parallel spins.", "Band gap (r²SCAN+D4): 1.71 eV, direct, at Γ. Spin–orbit coupling, which is left out, may narrow this gap. In our tests on 207 iodides, pooled over methods from PBE and r²SCAN to hybrids and G₀W₀, it took 0.2 eV off the gap in the median, and up to 0.5."]}, "run_times": {"this_calculation": ["r²SCAN+D4 single point, 2 runs (2 atoms): 2 s (9×9×9 k-mesh) and 4 s (6×6×6 k-mesh, spin-polarised) on 4 vCPUs (Intel Xeon).", "r²SCAN+D4 relaxation (2 atoms, 6×6×6 k-mesh, 3 steps): 4 s on 4 vCPUs (Intel Xeon).", "r²SCAN+D4 single point with band energies, 2 runs (2 atoms, 6×6×6 k-mesh): 1 s (bands at 8 k-points) and 3 s (bands at 45 k-points) on 4 vCPUs (Intel Xeon).", "Together these used 56 vCPU-seconds."]}}